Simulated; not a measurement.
{"property": "capture of carriers at a defect's level", "host": "zinc-blende GaAs", "formula": "GaAs", "space_group": "F-43m", "defect": "Te on a site of As next to a vacancy of Ga", "symbol": "Te_As–v_Ga", "level": "(0/-1)", "series": ["Capture at the levels of Te_As–v_Ga in zinc-blende GaAs", "Capture at the (0/-1) level of Te_As in zinc-blende GaAs, alone and with a neighbouring defect", "Capture at the (0/-1) level of v_Ga in zinc-blende GaAs, alone and with a neighbouring defect"], "method": "Every value is calculated by DFT, and not measured, in our plane-wave PAW DFT code. Each is under its method's name: the screened hybrid HSE06; DD-r²SCAN, which is r²SCAN with a share of 1/ε∞ = 0.086 of unscreened exact exchange; the middle-range hybrid HISS; or plain r²SCAN, whose gap is too narrow. The cell has 216 sites, on r²SCAN's lattice, with one mean-value k-point and smooth cutoffs centred on 300 eV (HSE06 and HISS) and 360 eV (DD-r²SCAN and r²SCAN). The defect's runs and the band edges take large frozen cores for As. Each charge's start came from a search of many sites, shapes and spins in r²SCAN and HSE06, on an earlier build. HSE06 relaxed those starts. To find two states that a downhill path joins, one charge's structure is then given the other charge and relaxed. Each method relaxed both states at those spins, and followed each along the line through the minima, with closed shells kept unpolarised. Lower electronic states were searched for at both minima's structures, and not at the other points. The points take a looser SCF tolerance than the default, which moved a test's energy by under 0.2 meV. Where the carrier leaves its orbital on the defect, the difference of the two curves is extended as a straight line. Levels have Kumagai and Oba's correction (Phys. Rev. B 89, 195205), and count from that method's own band edges. The ions beyond the cell are added, as a second vibration that a point charge displaces, to the relaxation energies, Huang–Rhys factors, light, barriers and cross-sections. Cross-sections follow Alkauskas, Yan and Van de Walle (Phys. Rev. B 90, 075202), on each method's anharmonic curves. All take HSE06's electron–phonon coupling with the bands within 26 meV of the edge, uncorrected for the cell's charge, and a point charge's Sommerfeld factor at HSE06's harmonic mean mass. That analysis is by our own code. There is no spin–orbit coupling, dispersion term, vibrational entropy or narrowing of the gap by vibrations.", "lab_check": {"result": "This kind missed most of the marks that were set before it was compared with measurements. Only its levels passed. The figures are HSE06's, mostly for Si, Ge and GaN, and no gate oxide or silicon nitride was checked.", "levels": "Passed in HSE06 and DD-r²SCAN, and missed in the other two. 55 of 57 were found, and missed by 0.13 eV on average (10% of the gap), and by up to 0.67. DD-r²SCAN's missed by 0.13, HISS's by 0.18 and r²SCAN's by 0.28. Differences within a host missed by 0.14 eV, which is 90% of their mean size, though those over 0.2 eV had the right sign in 93% of pairs. The only three in oxides (Ga₂O₃ and ZnO) were all about 0.4 eV too shallow (34 to 71% of their depth). HSE06's gaps of GaN and AlN are 8% too narrow, and the other hybrids' 5 to 16% too wide. Oxides' gaps may be further off.", "relaxation_energies": "Missed. 20 were too large by 0.17 eV on average (53% of the measured mean), as an offset and not a factor, and the other hybrids' were larger still. In GaN about 0.07 eV of that comes from how the measured ones are defined. Changes within a host were good to 28%, and those over 0.1 eV had the right sign in 96% of pairs. Ten phonon energies were 37% too low, largely as they leave out the ions beyond the cell.", "light": "Missed. All 16 energies were too low, by 0.45 eV on average (17%; DD-r²SCAN's missed by 12% and HISS's by 11%) and by up to 1.3 in ZnO, though changes over 0.2 eV within a host all had the right sign. Ten widths in GaN were within 11% on average, but their order was unreliable.", "cross_sections": "Missed badly. 30 of 44 got a value. The 16 that release under three times their relaxation energy were off by a median factor of 10, and by up to 10⁵. The other 14 were off by a median factor of about 6,000, and by up to 10¹⁰ or more, nearly all too low, as were all 7 at attractive centres.", "barriers": "Missed. The cross-sections' own had a value for only 11, which missed by 0.02 eV on average, or as much as their size. Of the 16 classical barriers on the curves, 8 were under 0.1 eV, and the rest were 0.12 to 2.3 eV. So a high barrier or a small cross-section here doesn't show that the real capture is slow."}, "known_error": "A random sample, of 69 levels of 25 defects, was repeated in HSE06 in a cell about twice as large, at one k-point. In gaps over 2 eV the levels moved by 0.3% of the gap on average, the relaxation energies by 1.5% of their mean and the barriers by 5% of theirs. In narrower gaps those were 1.3%, 7% and 27%, the last mostly in a few cases. Cross-sections typically moved under twofold, but at worst by over 10⁵ (in Ge). By the later, fuller set of those repeats, about one in nine distances between the minima, and one in seven Huang–Rhys factors, moved by 10% or more. Searching 26 crossings in all coordinates changed their barriers by about 20% of their mean, and lowered 5 by over 0.1 eV. In a small cell, VASP's HSE06 repeated 172 sums of the two relaxation energies to 0.3% of their mean in the wider gaps, and to 0.5% in the narrower. In one more it ended in another electronic state, and was 55% higher. A barrier that rests on an extended curve is rough. Searching 61 defects again, with three times the random moves, found a lower state at 7 of their 183 stable charges (4%).", "definitions": "Q is the mass-weighted distance along the straight line from the higher charge's minimum (x = 0) to the lower's (x = 1). A charge's relaxation energy is its energy at the other's structure above its own minimum. Its phonon energy is from the cell's curvature along Q about that minimum, and its Huang–Rhys factor counts the phonons in its relaxation. A barrier on the curves is the least classical energy at which the two states meet, with the carrier at its band's edge. Tunnelling or a crossing off the line can make a real activation energy far lower, and a repulsive centre's field adds to it. Marcus's is (released − λ)²/4λ, for the mean relaxation energy λ, where the two are within twofold. A capture is inverted if it releases more than the final charge's relaxation energy. Light's energies are vertical ones, between the level and that band's edge. They're given where they lie in the gap and both charges keep the carrier on the defect, and don't show that it glows. A width is at half height, for a Gaussian. It takes one vibration along the line for all those in the cell, and so is narrower than they would give wherever soft and stiff ones both take part. A cross-section is for direct capture by many phonons alone, into one final structure, and is the coefficient over √(3kT/m), with the density-of-states mass. It leaves out capture through excited or hydrogen-like states, other vibrations, Auger capture and light, so a real one can be far larger. The carrier is taken to be in its band, though many oxides trap holes by themselves. A host's atom between the sites, with an empty site beside it, has sometimes just swung aside by about 1 Å, with its bonds whole. A small v is a vacancy.", "notes_with_values_in_HSE06_unless_they_name_another_method": ["Some of these results are doubtful; see the notes after them."], "band_gap_eV": {"HSE06": 1.35, "DD-r²SCAN": 1.35, "HISS": 1.72, "r²SCAN": 0.96}, "level_above_valence_band_eV": {"HSE06": 0.3, "DD-r²SCAN": 0.33, "HISS": 0.42, "r²SCAN": 0.2}, "distance_between_the_minima_u½Å": {"HSE06": 3.02, "DD-r²SCAN": 2.92, "HISS": 3.57, "r²SCAN": 2.13}, "longest_move_of_an_atom_Å": {"HSE06": 0.12, "DD-r²SCAN": 0.13, "HISS": 0.17, "r²SCAN": 0.09}, "part_of_each_relaxation_energy_from_ions_beyond_the_cell_eV": 0.01, "states": [{"charge": 0, "net_spin_μB": 2, "structure_in_HSE06": "One Te lies on a 4-fold site of As, with 3 Ga at 2.64 Å. A 4-fold site of Ga is empty, 2.18 Å from the Te.", "relaxation_is_a_rough_one_from_an_extended_curve_in": "HSE06 and DD-r²SCAN", "relaxation_energy_eV": {"HSE06": 0.13, "DD-r²SCAN": 0.11, "HISS": 0.16, "r²SCAN": 0.08}, "phonon_energy_meV": {"HSE06": 10, "DD-r²SCAN": 10, "HISS": 7, "r²SCAN": 11}, "Huang_Rhys_factor": {"HSE06": 12.0, "DD-r²SCAN": 11.0, "HISS": 22.0, "r²SCAN": 6.0}}, {"charge": -1, "net_spin_μB": 1, "structure_in_HSE06": "One Te lies on a 4-fold site of As, with 3 Ga at 2.63 to 2.65 Å. A 4-fold site of Ga is empty, 2.18 Å from the Te.", "relaxation_energy_eV": {"HSE06": 0.18, "DD-r²SCAN": 0.17, "HISS": 0.28, "r²SCAN": 0.09}, "phonon_energy_meV": {"HSE06": 13, "DD-r²SCAN": 13, "HISS": 14, "r²SCAN": 13}, "Huang_Rhys_factor": {"HSE06": 13.0, "DD-r²SCAN": 12.0, "HISS": 20.0, "r²SCAN": 6.6}}], "electron_capture": {"reaction": "Te_As–v_Ga(0) + e⁻ → Te_As–v_Ga(-1)", "centre": "neutral", "energy_released_eV": {"HSE06": 1.05, "DD-r²SCAN": 1.02, "HISS": 1.3, "r²SCAN": 0.76}, "barrier_rests_on_an_extended_curve_in": "HSE06, DD-r²SCAN, HISS and r²SCAN", "barrier_on_the_curves_eV": {"HSE06": 0.92, "DD-r²SCAN": 0.9, "HISS": 0.67, "r²SCAN": "1.0 to 2.4, by where the extension begins"}, "Marcus's_barrier_eV": {"HSE06": 1.34, "DD-r²SCAN": 1.36, "HISS": 1.33, "r²SCAN": 1.34}, "emitted_light_eV": {"HSE06": 0.87, "DD-r²SCAN": 0.85, "HISS": 1.02, "r²SCAN": 0.67}, "its_width_at_0_K_eV": {"HSE06": 0.12, "DD-r²SCAN": 0.12, "HISS": 0.18}, "absorbed_light_that_frees_the_carrier_eV": {"HISS": 1.46, "r²SCAN": 0.84}, "doubts_on_the_cross_section": "In HSE06 the capture releases over three times its relaxation energy, where one vibration gives far too little, and other routes usually take over. The coupling along the line is very weak, as it is where symmetry forbids it, so other vibrations, or a band just past the edge, may carry the capture. The coupling is that of one of several orbitals of nearly the same energy, so the carrier's own may differ.", "direct_multiphonon_cross_section_at_300_K_cm²": {"HSE06": "under 1e-24", "DD-r²SCAN": "under 1e-24", "HISS": "under 1e-24"}, "in_HSE06": {"coupling_eV_per_u½Å": 0.0003, "coupling_taken_at": "Te_As–v_Ga(0)", "Sommerfeld_factor_at_300_K": 1.0}}, "hole_capture": {"reaction": "Te_As–v_Ga(-1) + h⁺ → Te_As–v_Ga(0)", "centre": "attractive", "energy_released_eV": {"HSE06": 0.3, "DD-r²SCAN": 0.33, "HISS": 0.42, "r²SCAN": 0.2}, "barrier_rests_on_an_extended_curve_in": "HSE06, DD-r²SCAN, HISS and r²SCAN", "barrier_on_the_curves_eV": {"HSE06": 0.07, "DD-r²SCAN": 0.13, "HISS": 0.14, "r²SCAN": 0.07}, "Marcus's_barrier_eV": {"HSE06": 0.04, "DD-r²SCAN": 0.06, "HISS": 0.04, "r²SCAN": 0.04}, "emitted_light_eV": {"HISS": 0.25, "r²SCAN": 0.12}, "its_width_at_0_K_eV": {"HISS": 0.1, "r²SCAN": 0.08}, "absorbed_light_that_frees_the_carrier_eV": {"HSE06": 0.47, "DD-r²SCAN": 0.5, "HISS": 0.69, "r²SCAN": 0.29}, "direct_multiphonon_cross_section_at_300_K_cm²": {"HSE06": 6.8e-14, "DD-r²SCAN": 1.4e-14, "HISS": 1e-14, "r²SCAN": 6.9e-14}, "its_range_among_the_hybrids_in_decades": 0.8, "in_HSE06": {"coupling_eV_per_u½Å": 0.024, "coupling_taken_at": "Te_As–v_Ga(0)", "Sommerfeld_factor_at_300_K": 4.5, "coefficient_at_300_K_cm³_per_s": 1e-06, "cross_section_cm²": {"150 K": 3.2e-14, "450 K": 8.5e-14}, "its_activation_energy_near_300_K_eV": 0.02}}, "agreement_between_methods": {"the_level_lies": {"in the gap's lower half": "HSE06, DD-r²SCAN, HISS and r²SCAN"}, "the_lower_barrier_on_the_curves_is": {"the hole's": "HSE06, DD-r²SCAN and HISS"}, "the_electron's_capture_is": {"inverted": "HSE06, DD-r²SCAN, HISS and r²SCAN"}, "the_hole's_capture_is": {"inverted": "HSE06, DD-r²SCAN, HISS and r²SCAN"}, "range_of_λ_among_the_hybrids_as_percent_of_its_mean": 46}, "atoms_in_HSE06": {"orbital_that_takes_the_carrier": "By Löwdin's projections at x = 0.5 and one k-point, which can make like atoms differ, it has 22% on As2 (mostly p) and 21% on As1 (mostly p), and 20% on the half of the atoms that is furthest from the defect.", "bonds_and_near_distances_that_change_most_Å_from_0_to_-1": ["As1–As2 3.716 → 3.594", "As2–Te1 3.683 → 3.578", "As1–Te1 3.682 → 3.578", "Ga5–As2 2.458 → 2.420", "Ga4–As1 2.458 → 2.420", "Ga5–As6 2.454 → 2.478", "Ga4–As7 2.454 → 2.478", "Ga5–As5 2.467 → 2.490", "Ga4–As4 2.467 → 2.490"], "shortest_distances_between_a_vacancy's_neighbours_Å": ["As–Te 3.68 → 3.58 (4.01 in the perfect crystal)", "As–Te 3.68 → 3.58 (4.01 in the perfect crystal)", "As–As 3.72 → 3.59 (4.01 in the perfect crystal)", "As–Te 3.68 → 3.74 (4.01 in the perfect crystal)", "As–As 3.72 → 3.72 (4.01 in the perfect crystal)", "As–As 3.72 → 3.72 (4.01 in the perfect crystal)"], "columns": "atom | place at x = 0, in Å from the defect's middle | move to x = 1, in Å | moments at x = 0 and 1, in μB | Bader charges likewise", "nearest_atoms": ["Te1 | -0.63 0.63 -0.63 | 0.01 0.01 0.01 | 0.03 0.02 | -0.52 -0.50", "As1 | 1.97 -1.98 -0.65 | -0.04 0.10 0.04 | 0.34 0.04 | -0.61 -0.66", "As2 | -0.66 -1.98 1.97 | 0.04 0.10 -0.04 | 0.34 0.04 | -0.61 -0.66", "As3 | 1.97 0.65 1.97 | 0.06 0.09 0.06 | 0.34 0.46 | -0.61 -0.58", "Ga1 | 0.67 2.26 -2.26 | 0.01 -0.02 -0.01 | 0.00 0.00 | 0.79 0.78", "Ga2 | -2.26 2.26 0.67 | -0.01 -0.02 0.01 | 0.00 0.00 | 0.79 0.78", "Ga3 | -2.26 -0.67 -2.26 | 0.02 -0.01 0.02 | 0.00 0.01 | 0.79 0.79", "Ga4 | 3.42 -0.65 -2.14 | 0.00 -0.08 -0.01 | 0.03 0.00 | 0.79 0.78", "Ga5 | -2.14 -0.65 3.42 | -0.01 -0.08 0.00 | 0.03 0.00 | 0.79 0.78", "As4 | 2.06 0.78 -3.62 | 0.02 -0.02 0.00 | 0.00 0.00 | -0.81 -0.82", "As5 | -3.62 0.78 2.06 | 0.00 -0.02 0.02 | 0.00 0.00 | -0.81 -0.82", "As6 | -0.78 0.78 4.88 | -0.03 -0.02 0.00 | 0.00 0.00 | -0.81 -0.82", "As7 | 4.88 0.78 -0.78 | 0.00 -0.02 -0.03 | 0.00 0.00 | -0.81 -0.82"]}, "curves_in_HSE06": {"columns": "x | Q in u½Å | the cell's energy in eV above its own minimum, of Te_As–v_Ga(0) | of Te_As–v_Ga(-1). Brackets mark a point that the curve leaves out, as one charge's electrons are changing their state there or before it, and a dash one that wasn't obtained.", "points": ["-4.29 | -12.94 | 2.599 | –", "-3.28 | -9.90 | 1.423 | –", "-2.32 | -7.00 | 0.652 | –", "-1.14 | -3.42 | 0.140 | (0.393)", "0.00 | 0.00 | 0.000 | 0.161", "0.25 | 0.75 | 0.007 | 0.093", "0.50 | 1.51 | 0.027 | 0.042", "0.75 | 2.26 | 0.061 | 0.011", "1.00 | 3.02 | (0.107) | 0.000", "1.92 | 5.78 | (0.381) | 0.147", "2.83 | 8.55 | (0.874) | 0.607", "3.77 | 11.36 | – | 1.403", "4.74 | 14.31 | – | 2.601"]}, "host_crystal": {"primitive_cell_Å": ["2.8340 -2.8341 0.0000", "-2.8340 0.0000 -2.8340", "2.8340 2.8341 0.0000"], "supercell_matrix": [[3, 6, 3], [3, 0, 3], [3, 0, -3]], "nearest_image_Å": 17, "means_over_directions_in_r²SCAN": {"optical_permittivity": 11.67, "static_permittivity": 13.6, "mean_longitudinal_optical_phonon_meV": 36}, "masses_of_one_band_and_valley_in_HSE06": {"electron": {"density_of_states": 0.061, "harmonic_mean": 0.061}, "hole": {"density_of_states": 0.58, "harmonic_mean": 0.13}}}, "notes_on_the_results": {"notes_with_values_in_HSE06_unless_they_name_another_method": ["In r²SCAN the range of the electron's barrier includes an extension from a point at which two orbitals seem to mix, which tends to be too high.", "In r²SCAN the curves leave out one or more points at or between the minima, from where the energy or slope breaks from their trend, so barriers beyond that are less sure.", "In r²SCAN part of the carrier's orbital lies far from the defect's middle, so its values may depend on the cell's size.", "In this host bonds that should be equal can come out slightly unequal. "]}, "run_times": ["HSE06 relaxation and search for lower electronic states in our DFT code, 3 runs (215 atoms): 33 to 41 s each on one H100.", "HSE06 in our DFT code: both charges' relaxations, the points of both curves, and the searches for lower electronic states (215 atoms): 402 s on one H100.", "HSE06 relaxation of the perfect supercell, and band edges in the primitive cell, in our DFT code (216 atoms): 13 s on one H200.", "HSE06 electron–phonon couplings with the band edges in our DFT code (215 atoms): 219 s on one H100.", "DD-r²SCAN in our DFT code: both charges' relaxations, the points of both curves, and the searches for lower electronic states (215 atoms): 440 s on one H100.", "DD-r²SCAN relaxation of the perfect supercell, and band edges in the primitive cell, in our DFT code (216 atoms): 17 s on one H100.", "HISS in our DFT code: both charges' relaxations, the points of both curves, and the searches for lower electronic states (215 atoms): 490 s on one H100.", "HISS relaxation of the perfect supercell, and band edges in the primitive cell, in our DFT code (216 atoms): 24 s on one H100.", "r²SCAN in our DFT code: both charges' relaxations, the points of both curves, and the searches for lower electronic states (215 atoms): 2,492 s on 32 vCPUs (Intel Xeon 6975P-C).", "r²SCAN relaxation of the perfect supercell, and band edges in the primitive cell, in our DFT code (216 atoms): 34 s on 32 vCPUs (AMD EPYC)."]}